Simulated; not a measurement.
{"property": "adsorption energy", "adsorbate": "SiMe3(OMe)", "adsorbate_name": "methoxytrimethylsilane", "adsorbate_formula": "C4H12OSi", "surface": "bare cubic TaN(100), distorted", "series": ["Adsorption of trimethylsilyl compounds, Me3SiX, on bare cubic TaN(100), distorted, changing the group X", "Adsorption of SiMe3(OMe) on the bare (100) faces of cubic nitrides and carbides, changing the compound"], "definition": "The energy of the slab with one adsorbate, less those of the relaxed clean slab and the free adsorbate, so that a negative one means binding. It has no zero-point, thermal or spin–orbit term.", "method": "Plane-wave PAW DFT, with a dipole correction and Gaussian smearing of 0.2 eV, extrapolated to none. r²SCAN+rVV10 relaxed the slabs at a cutoff of 570 eV with a Γ-centred 3×3 mesh. rev-vdW-DF2 and vdW-DF2 each relaxed the lowest structure and its references again, with no search of its own (so a looser form may be lower in it) and with the slab scaled to its own lattice, at 510 eV (570 for vdW-DF2). The free adsorbate is in a box, at Γ with 0.01 eV of smearing, relaxed from a conformer that the learned potential OrbMol chose. The DFT code's cutoffs are the middle of a smooth edge, and its single points have its search for lower electronic states. The slab's runs have no spin.", "slab": "The slab was cut from the bulk crystal, with 3 atomic layers. The lowest is held at the bulk's places. The best arrangements from annealing with the learned potential PET-MAD-S were at most 0.01 eV lower in DFT. Its cell has 48 Ta and 48 N, and one adsorbate on one side, which is 0.65 per nm².", "search": "The learned potential PET-MAD with D3 and another learned potential proposed poses from 240 starts and 48 further moves. DFT took a few steps in 10 trials, and went on to relax 5. The search was for the whole molecule, and didn't look for its reactions, whose products may lie much lower. Starts were put in contact, so a barrier may lie between the gas and a structure here.", "known_errors": "Against 5 measured energies of small molecules on RuO₂, IrO₂ and TiN, r²SCAN+rVV10 failed our check. It missed them by 0.47 eV on average (41% of their mean), mostly binding too strongly. The other methods' errors in the energies were 31% in rev-vdW-DF2, 17% in vdW-DF2 and 36% in RPBE. None of those adsorbates had Si. Against the RPA on its own structures, on Cu, Ru, Mo and TiN, r²SCAN+rVV10 bound molecules more strongly by 0.42 eV on average (44%, in 38 cases), and atoms and radicals by 0.45 eV (12%, in 17). rev-vdW-DF2 did so by 21% and 13%. In 70 random cases, two searches that were at least as thorough as this one differed by over 0.05 eV in five (by up to 1.2 eV, or about 50%), and in a sixth only one of them found a minimum with the molecule whole. So a lower structure is missed in a few per cent or more. In 25 cases, 1.3 to 2 times the area moved the energy by 0.02 eV on average (1%), and 0.19 at most. On ten metallic faces two more held layers moved CO's and O's energies by 0.06 eV on average (2%), and by 0.13 at most. ", "notes": ["Real cubic TaN has vacancies. This perfect, thin slab distorts, which lifts one top N in four and lowers the energy by about 0.17 eV for each top Ta. That pattern is this cell's, not a measured one, and an adsorbate can change it.", "The energies here count from a higher, metastable form."], "adsorption_energy_eV": {"r²SCAN+rVV10": -1.25, "rev-vdW-DF2": -1.0, "vdW-DF2": -0.79}, "agreement": "The 3 functionals agree on the sign. They span 0.46 eV, or 37% of r²SCAN+rVV10's value.", "lower_product_from_another_start": {"about": "So in r²SCAN+rVV10 the whole adsorbate is at best metastable. The barrier to this wasn't calculated and may be high, and other products may lie lower.", "binding": "It is split into C3H9Si (bonded to the surface's N) and CH3O (bonded to the surface's Ta). Within the adsorbate 1 Si–O bond opened.", "energy_from_the_same_zero_eV": {"r²SCAN+rVV10": -1.75, "rev-vdW-DF2": -1.35, "vdW-DF2": -1.28}}, "log10_of_the_desorption_rate_per_s": {"about": "Only an estimate, which takes the binding energy for the barrier. Its prefactor of 1e16 per second is assumed, and could be off by two or three powers of ten. Each 0.1 eV of error in the energy is about another, and r²SCAN+rVV10 mostly binds too strongly, so the true rate is probably higher, and may lie outside the range. A reaction may come first.", "150 °C": {"r²SCAN+rVV10": 1, "range_over_the_functionals": [1, 7]}, "300 °C": {"r²SCAN+rVV10": 5, "range_over_the_functionals": [5, 9]}}, "in_r²SCAN+rVV10": {"geometry": {"about": "A bond here is a distance within 0.4 Å of the sum of two covalent radii, or 0.3 Å with H.", "binding": "Its O is bonded to 1 Ta of the surface.", "bonds_to_the_surface": {"adsorbate O (which had bonds to 1 C and 1 Si) to surface Ta (which had 5 N among its neighbours)": {"ang": [2.31], "bond_index_ICOBI": [0.29]}}, "height_of_its_lowest_O_over_the_outermost_N_ang": 1.7, "its_most_changed_bonds_free_and_adsorbed_ang": {"Si–O": [[1.653, 1.709]], "C–O": [[1.413, 1.449]]}, "angles_free_and_adsorbed_deg": {"at its bonded O": [[122.8], [113.8]]}, "largest_move_in_the_slab_but_for_H_ang": {"N": 0.19}, "shortest_distance_to_its_periodic_images_ang": 6.97}, "parts_of_the_energy_eV": {"straining_the_slab": 0.13, "straining_the_adsorbate": 0.21, "joining_the_two_in_those_shapes": -1.59}, "rVV10's_term_within_the_whole_eV": -0.6, "bader_charges_e": {"net_on_the_adsorbate's_atoms": -0.04, "at_its_closest_bonds_before_and_after": {"adsorbate O (which had bonds to 1 C and 1 Si)": [-1.42, -1.4], "surface Ta (which had 5 N among its neighbours)": [1.81, 1.98]}}, "dipole_of_the_free_adsorbate_debye": 0.98, "work_function_clean_and_covered_eV": [3.35, 2.56], "d_band_centre_of_the_clean_site_from_the_fermi_level_eV": {"Ta": 0.54}, "other_relaxed_structures": [{"binding": "Its O is bonded to 1 Ta of the surface; 1 of its C is bonded to 1 Ta of the surface.", "closest_bonds": ["adsorbate O (which had bonds to 1 C and 1 Si) to surface Ta (which had 5 N among its neighbours), 2.30 Å", "adsorbate C (which had bonds to 3 H and 1 Si) to surface Ta (which had 5 N among its neighbours), 2.83 Å"], "energy_from_the_same_zero_eV": -1.24}], "structure": {"about": "In Å, from the slab's nearest atom, with z along the outward normal.", "cell_ang": [[12.409, 0.0, 0.0], [0.0, 12.409, 0.0], [0.0, 0.0, 26.0]], "adsorbate": ["Si 0.68 -1.13 3.41", "C 2.51 -0.93 3.68", "H 2.86 -1.59 4.48", "H 2.78 0.09 3.95", "H 3.08 -1.20 2.78", "C -0.29 -0.89 4.98", "H -1.35 -0.76 4.76", "H -0.20 -1.79 5.59", "H 0.04 -0.05 5.59", "C 0.28 -2.84 2.79", "H 0.37 -3.55 3.62", "H 1.00 -3.20 2.04", "H -0.75 -2.92 2.43", "C 0.15 1.41 2.88", "O 0.19 0.08 2.31", "H 0.37 1.38 3.94", "H -0.84 1.82 2.72", "H 0.91 2.02 2.38"], "nearest_atoms_of_the_slab": ["Ta 0.00 0.00 0.00", "Ta 0.00 -3.07 -0.08", "N 1.62 1.60 0.07", "N 1.61 -4.64 0.09", "N -1.46 -1.54 0.45", "N -1.52 1.60 0.25", "N 1.68 -1.52 0.06", "N -1.51 -4.63 0.27", "Ta -0.04 3.23 -0.08", "N 4.77 -1.51 0.26", "Ta 3.33 -3.16 -0.06", "Ta 3.33 0.13 -0.07", "Ta -2.94 -2.97 -0.06", "N -1.44 4.68 0.68", "Ta 3.32 3.06 -0.06", "N 1.68 4.69 0.07", "Ta -2.89 3.26 -0.04", "Ta -0.04 -6.27 -0.06", "N 4.73 1.59 0.66"]}}, "as_the_other_functionals_relaxed_it": {"rev-vdW-DF2": {"lattice_longer_by_percent": 0.4, "bond_from_its_O_to_Ta_ang": 2.32}, "vdW-DF2": {"lattice_longer_by_percent": 2.9, "bond_from_its_O_to_Ta_ang": 2.44, "note": "Relaxed again without the adsorbate, its slab ended 0.05 eV below its first form in this functional, and its energies count from that lower one."}}, "orbital_levels_from_the_vacuum_eV": {"about": "An empty level within 1.2 eV of the vacuum is left out.", "r²SCAN+rVV10": {"free_adsorbate": {"highest_filled": -6.44}}}, "runs_below": "They are those on the slab with its adsorbate, and any that ran out of memory. The references' had like inputs, and are left out with their warnings. The first steps were stopped after six on purpose, which the DFT code can call a failure.", "run_times": ["run in the DFT code that needed more memory, 19 runs: 126 to 517 s each on 8 vCPUs (AMD EPYC, Intel Xeon).", "relaxations with a learned potential, and not DFT (114 atoms): 30 s on one shared H100.", "search for poses with the learned potential PET-MAD-S 1.6.0 and D3 (114 atoms): 1,038 s on 16 vCPUs (AMD EPYC).", "r²SCAN+rVV10 first steps from several poses in the DFT code, 3 runs (114 atoms): 1,711 to 4,576 s each on 16 vCPUs (Intel Xeon).", "r²SCAN+rVV10 relaxation, 5 runs (114 atoms): 1,812 to 4,043 s each on 16 vCPUs (AMD EPYC, Intel Xeon).", "r²SCAN+rVV10 single point, 4 runs (114 atoms): 471 to 2,532 s each on 16 vCPUs (AMD EPYC, Intel Xeon).", "rev-vdW-DF2 relaxation, 2 runs (114 atoms): 1,215 to 3,656 s each on 16 vCPUs (AMD EPYC, Intel Xeon).", "rev-vdW-DF2 single point, 2 runs (114 atoms): 367 to 374 s each on 16 vCPUs (Intel Xeon).", "vdW-DF2 relaxation, 2 runs (114 atoms): 1,252 to 2,363 s each on 16 vCPUs (AMD EPYC).", "vdW-DF2 single point, 2 runs (114 atoms): 176 to 289 s each on 16 vCPUs (AMD EPYC, Intel Xeon)."]}